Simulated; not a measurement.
{"formula": "Rb2MnO4", "space_group": "Pnma", "property": "band gap", "method": {"name": "HSE06, without phonons or spin–orbit coupling", "program": "dft", "known_error": "In our tests on 44 magnetic insulators of 3d metals, HSE06 missed the measured gap, mostly an edge of absorption, by 0.7 eV on average, and was usually too wide."}, "notes": ["HSE06 can hold up moments and open a false gap in a compound that is really a metal, as many with one d electron or a mixed valence are.", "The remaining notes are on the crystal's structure and ground state.", "r²SCAN+U can choose the wrong magnetic order, or give one to a crystal that really has none."], "caution": "The crystal's structure or ground state is in some doubt; see the notes after the results.", "structure": {"cell": {"a": 7.993, "b": 6.024, "c": 10.67}, "sites": [["Rb", "4c", 0.0163, 0.25, 0.1951], ["Rb", "4c", 0.3338, 0.25, 0.9094], ["Mn", "4c", 0.2661, 0.25, 0.579], ["O", "4c", 0.2066, 0.25, 0.4314], ["O", "4c", 0.4705, 0.25, 0.5848], ["O", "8d", 0.1901, 0.0294, 0.6487]], "relaxed_in": "r²SCAN+U (U = 1.7 eV on Mn)", "starting_structure": "a calculated one from the Materials Project"}, "values": {"band_gap_eV": 1.9, "gap_type": "direct", "valence_top_at": "Γ", "conduction_bottom_at": "Γ", "least_direct_gap_eV": 1.9, "sizes_of_the_largest_moments_within_atomic_spheres_μB": {"Mn": 0.81}}, "ground_state": {"method": "r²SCAN+U", "program": "dft", "energy_above_hull_meV_per_atom": 0, "band_gap_eV": 0.35, "magnetic_order": "ferromagnetic", "kind_of_order_is_decided_in_this_method": false}, "notes_on_the_results": {"notes": ["Both edges belong to the majority spin.", "The remaining notes are on the crystal's structure and ground state.", "The magnetic order is undecided, since the lowest states are too close to rank with confidence.", "The gap depends on the order: in r²SCAN+U and on the same k-points, another state, with opposed spins and no net moment, has a gap that is 0.27 eV wider."]}, "run_times": {"this_property": ["HSE06 single point with band energies (28 atoms, 18 k-points, bands at 6 k-points, spin-polarised): 1.8 min on 16 vCPUs (AMD EPYC)."]}}